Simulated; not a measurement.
{"formula": "NiMn10N8", "space_group": "C2/m", "property": "magnetic ground state among collinear orders", "method": {"name": "r²SCAN", "program": "dft", "known_error": "On metals of V to Ni other than oxides and halides in our tests, it told rightly whether a magnet has a net moment or is an antiferromagnet in 82 of 96, made strong magnets' net moments 14% too large on average, and gave moments to 13 of 22 that have no magnetic order. Its competing phases and elements may have used any of our builds. Put on one zero, their energies agreed within 0.13 meV per atom in nine of ten, but about one magnetic run in fifty ended in another state."}, "notes": ["The moments are spins alone, and a site's is that within a sphere whose radius is about 0.4 of its atom's shortest bond.", "A label such as Mn1 counts that element's sites, in the structure's order.", "Plain r²SCAN's moments in the antiferromagnetic metals that we tested were about right where the measured ones are large, but 1 to 2 μB too high where those are about 2 μB or less. Plain r²SCAN also gives moments, small or large, to many metals that have no magnetic order.", "r²SCAN's large moments on Mn made several metals' volumes over 5% too large in our tests."], "caution": "Some of these results are doubtful; see the notes after them.", "values": {"magnetic_order": "antiferromagnetic", "kind_of_order_is_decided_in_this_method": true, "net_moment_μB_per_formula_unit": 0.0, "site_moments_μB": {"Ni": [0.74, -0.74], "Mn1": [3.16, -3.16], "Mn2": [3.16, -3.16], "Mn3": [3.19, -3.19], "Mn4": [3.06, -3.06], "Mn5": [3.32, -3.32], "N1": [0.04, -0.04], "N4": [0.05, -0.05]}, "list_of_orders": [{"order": "the ground state's order (spins opposed in all of the Mn3–Mn4 pairs at 2.82 Å, all of the Mn2–Ni pairs at 2.85 Å, all of the Mn2–Mn2 pairs at 2.88 Å, none of the Mn3–Ni pairs at 4.04 Å, none of the Mn1–Mn2 pairs at 4.05 Å and none of the Mn2–Mn5 pairs at 4.06 Å)", "energy_meV_per_magnetic_atom": -174}, {"order": "spins opposed in all of the Mn3–Mn4 pairs at 2.82 Å, all of the Mn2–Ni pairs at 2.85 Å, none of the Mn2–Mn2 pairs at 2.88 Å, none of the Mn3–Ni pairs at 4.04 Å, none of the Mn1–Mn2 pairs at 4.05 Å and all of the Mn2–Mn5 pairs at 4.06 Å", "energy_meV_per_magnetic_atom": -145}, {"order": "spins opposed in all of the Mn3–Mn4 pairs at 2.82 Å, none of the Mn2–Ni pairs at 2.85 Å, all of the Mn2–Mn2 pairs at 2.88 Å, none of the Mn3–Ni pairs at 4.04 Å, all of the Mn1–Mn2 pairs at 4.05 Å and all of the Mn2–Mn5 pairs at 4.06 Å", "energy_meV_per_magnetic_atom": -136}, {"order": "parallel spins on Mn1, Mn2, Mn3, Mn4 and Mn5 with Ni opposed (0.4 μB on Ni)", "energy_meV_per_magnetic_atom": 0}]}, "structure": {"cell": {"a": 14.703, "b": 4.136, "c": 6.535, "beta": 106.16}, "sites": [["Ni", "2a", 0, 0, 0], ["Mn", "4i", 0.0927, 0, 0.4582], ["Mn", "4i", 0.1803, 0, 0.9165], ["Mn", "4i", 0.2731, 0, 0.3564], ["Mn", "4i", 0.3613, 0, 0.8115], ["Mn", "4i", 0.4572, 0, 0.2683], ["N", "4i", 0.0464, 0, 0.7287], ["N", "4i", 0.1364, 0, 0.1943], ["N", "4i", 0.3195, 0, 0.0792], ["N", "4i", 0.4035, 0, 0.5449]], "relaxed_in": "r²SCAN", "starting_structure": "a calculated one from the Alexandria database"}, "ground_state": {"method": "r²SCAN", "program": "dft", "energy_above_hull_meV_per_atom": 55}, "notes_on_the_results": {"notes": ["By their coarse meshes of k-points, the list's energies can be several meV off.", "Spins are opposed in all of the Mn2–Mn3 pairs at 2.82 Å and in all of the Mn2–Ni pairs at 2.85 Å. The pairs that N bridges at over 140° are Mn–N–Mn at 4.04 to 4.17 Å (175 to 179°), all parallel; and Mn–N–Ni at 4.04 Å (174°) and 4.13 Å (180°), all parallel.", "This is the lowest state found from 114 collinear starts. The list's distances and energies, per Ni or Mn atom, are from rougher runs with fewer k-points, on the structure relaxed from parallel spins. With the two compared states relaxed and with the full k-points, this state lies 188 meV per Ni or Mn atom below the state whose large Mn spins are parallel. The list leaves out further states, from −135 up."]}}